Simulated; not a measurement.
{"formula": "Sr4Cu2O7", "space_group": "P2_1/c", "property": "electronic permittivity and Born charges", "method": {"name": "HSE06 perturbation theory, with the ions held, on the structure from r²SCAN", "program": "dft", "known_error": "In our tests of HSE06 on 19 crystals without moments, the electronic permittivity was typically 2% from the measured one, and at worst 35% too low."}, "notes": ["Those differ slightly, which adds to the error of any difference between the runs, and can by itself fail a check.", "The indices and the reflectance, at normal incidence, hold well below the gap and above the vibrations, and the polarisability is by Clausius and Mossotti's relation. A single permittivity is a mean over directions, and the single index and the reflectance follow from the mean electronic permittivity. The principal indices are listed lowest first, and the birefringence is their spread.", "Tensors have x along a and y in the plane of a and b, and a Born tensor is that of the atom at its site's listed position, with a row for each direction of the field. An element's sites are numbered in the structure's order.", "The structure's stability wasn't tested in HSE06.", "The remaining notes are on the crystal's structure and ground state.", "In our tests on oxides and fluorides of Cu or Ag that is beyond divalent, the gap in r²SCAN was typically 45 to 65% narrower than HSE06's, which may itself be too wide."], "caution": "Some of these results are doubtful; see the notes after them.", "structure": {"cell": {"a": 6.711, "b": 5.449, "c": 10.74, "beta": 113.7}, "sites": [["Sr", "4e", 0.2876, 0.2247, 0.2051], ["Sr", "4e", 0.2876, 0.7339, 0.4397], ["Cu", "4e", 0.0006, 0.2437, 0.3831], ["O", "2a", 0, 0, 0], ["O", "4e", 0.0007, 0.5066, 0.7749], ["O", "4e", 0.3081, 0.7277, 0.1892], ["O", "4e", 0.3092, 0.2361, 0.4646]], "relaxed_in": "r²SCAN", "starting_structure": "a calculated one from the Materials Project"}, "values": {"electronic_permittivity": 5.12, "refractive_index": 2.26, "principal_refractive_indices": [2.25, 2.26, 2.279], "birefringence": 0.029, "reflectance_below_the_gap": 0.15, "electronic_polarisability_Å3_per_formula_unit": 24.8, "electronic_permittivity_tensor": [[5.06, 0, 0], [0, 5.2, 0], [0, 0, 5.11]], "born_charges_e": [{"site": "Sr1", "mean": 2.54, "tensor": [[2.68, 0.07, 0.08], [-0.46, 2.49, 0.4], [-0.02, -0.06, 2.45]]}, {"site": "Sr2", "mean": 2.53, "tensor": [[2.57, 0.04, 0.09], [-0.2, 2.5, -0.78], [0.17, 0.12, 2.53]]}, {"site": "Cu", "mean": 1.85, "tensor": [[2.1, -0.39, 0.16], [-0.3, 1.63, 0.58], [0.16, 0.95, 1.82]]}, {"site": "O1", "mean": -2.59, "tensor": [[-1.5, -0.87, 0.83], [-0.41, -3.17, 0.84], [0.82, 2.0, -3.1]]}, {"site": "O2", "mean": -1.45, "tensor": [[-0.96, 0.01, 0.26], [0.05, -1.93, -0.24], [0.29, -0.03, -1.46]]}, {"site": "O3", "mean": -2.09, "tensor": [[-2.92, 0.04, -0.5], [0.3, -1.56, -0.26], [-0.32, -0.25, -1.8]]}, {"site": "O4", "mean": -2.08, "tensor": [[-2.72, -0.23, -0.49], [0.19, -1.55, 0.54], [-0.69, 0.16, -1.99]]}]}, "ground_state": {"method": "r²SCAN", "program": "dft", "energy_above_hull_meV_per_atom": 0, "magnetic_order": "none"}, "notes_on_the_results": {"notes": ["The field's k-mesh was a little too coarse. So HSE06's response is corrected by two thirds of the change that r²SCAN shows from that mesh to a converged one, since HSE06's electronic permittivity changed by about that share in our tests. Uncorrected, the mean electronic permittivity is 5.03.", "Where the gap without exact exchange is narrow or closed, as it is here, HSE06's electronic permittivity can be far off."]}, "run_times": {"this_property": ["HSE06 single point (26 atoms, 24 k-points): 44 s on 16 vCPUs (AMD EPYC).", "HSE06 DFPT permittivity and Born charges with their ground state (26 atoms, 24 k-points): 25 min on 32 vCPUs (AMD EPYC).", "r²SCAN DFPT permittivity and Born charges with their ground state (26 atoms, 24 k-points): 3.3 min on 16 vCPUs (AMD EPYC).", "r²SCAN DFPT permittivity and Born charges with their ground state (26 atoms, 72 k-points, further k-points of its own for the field's response): 43 s on 16 vCPUs (AMD EPYC).", "Together these used 15 vCPU-hours."]}}